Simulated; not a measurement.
{"formula": "La6Ge3S14", "space_group": "P3", "property": "electric field gradients and quadrupole couplings", "method": {"name": "r²SCAN", "program": "dft", "known_error": "In our tests on 74 crystals, 83 quadrupole couplings of various elements lay typically 10% from the measured ones, and within 25% four times in five, though small ones can be far off."}, "notes": ["The gradients are for atoms at rest. Vzz is the tensor's principal value of largest size. A coupling is the size of eQVzz/h, for the isotope's tabulated quadrupole moment Q (Stone, IAEA, INDC(NDS)-0833, 2021). A site's number counts its element's sites in the structure's order.", "The remaining notes are on the crystal's structure and ground state.", "The gap in r²SCAN is typically 20 to 30% too narrow, by our tests."], "caution": "Some of these results are doubtful; see the notes after them.", "structure": {"cell": {"a": 10.438, "c": 5.851}, "sites": [["La", "3d", 0.0226, 0.4564, 0], ["La", "3d", 0.3071, 0.2085, 0.5097], ["Ge", "1a", 0, 0, 0.0945], ["Ge", "1b", "1/3", "2/3", 0.5842], ["Ge", "1c", "2/3", "1/3", 0.2505], ["S", "1a", 0, 0, 0.7214], ["S", "1b", "1/3", "2/3", 0.212], ["S", "3d", 0.0772, 0.2235, 0.2429], ["S", "3d", 0.1879, 0.7442, 0.7357], ["S", "3d", 0.4109, 0.2463, 0.996], ["S", "3d", 0.5046, 0.0837, 0.4834]], "relaxed_in": "r²SCAN", "starting_structure": "a calculated one from the Alexandria database"}, "values": {"sites": {"La1": {"Vzz_1e21_V_per_m2": 7.94, "asymmetry": 0.86, "Vzz_axis": "at 81° to its shortest bond (to S)", "isotope": "139La", "quadrupole_coupling_size_MHz": 39.6, "highest_NQR_line_MHz": 7.81}, "La2": {"Vzz_1e21_V_per_m2": 7.32, "asymmetry": 0.97, "Vzz_axis": "at 47° to its shortest bond (to S)", "isotope": "139La", "quadrupole_coupling_size_MHz": 36.5, "highest_NQR_line_MHz": 7.03}, "Ge1": {"Vzz_1e21_V_per_m2": -2.22, "asymmetry": 0.0, "isotope": "73Ge", "quadrupole_coupling_size_MHz": 10.5, "highest_NQR_line_MHz": 1.75}, "Ge2": {"Vzz_1e21_V_per_m2": -3.08, "asymmetry": 0.0, "isotope": "73Ge", "quadrupole_coupling_size_MHz": 14.6, "highest_NQR_line_MHz": 2.43}, "Ge3": {"Vzz_1e21_V_per_m2": 0.71, "asymmetry": 0.0, "isotope": "73Ge", "quadrupole_coupling_size_MHz": 3.38, "highest_NQR_line_MHz": 0.564}, "S1": {"Vzz_1e21_V_per_m2": 13.6, "asymmetry": 0.0, "isotope": "33S", "quadrupole_coupling_size_MHz": 22.8, "highest_NQR_line_MHz": 11.4}, "S2": {"Vzz_1e21_V_per_m2": 13.9, "asymmetry": 0.0, "isotope": "33S", "quadrupole_coupling_size_MHz": 23.3, "highest_NQR_line_MHz": 11.7}, "S3": {"Vzz_1e21_V_per_m2": 13.8, "asymmetry": 0.05, "isotope": "33S", "quadrupole_coupling_size_MHz": 23.2, "highest_NQR_line_MHz": 11.6}, "S4": {"Vzz_1e21_V_per_m2": 13.5, "asymmetry": 0.1, "isotope": "33S", "quadrupole_coupling_size_MHz": 22.6, "highest_NQR_line_MHz": 11.3}, "S5": {"Vzz_1e21_V_per_m2": 3.55, "asymmetry": 0.45, "isotope": "33S", "quadrupole_coupling_size_MHz": 5.95, "highest_NQR_line_MHz": 3.07}, "S6": {"Vzz_1e21_V_per_m2": 4.55, "asymmetry": 0.32, "isotope": "33S", "quadrupole_coupling_size_MHz": 7.64, "highest_NQR_line_MHz": 3.88}}}, "ground_state": {"method": "r²SCAN", "program": "dft", "energy_above_hull_meV_per_atom": 4, "magnetic_order": "none"}, "notes_on_the_results": {"notes": ["Where the asymmetry is near 1, Vzz's sign and axis say little."]}, "run_times": {"this_property": ["r²SCAN single point with electric field gradients (23 atoms, 112 k-points): 23 s on 16 vCPUs (AMD EPYC)."]}}